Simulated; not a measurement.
{"material": "amorphous SiO₂/largely crystalline HfO₂ with an oxide layer of 75% Li and 25% Ta", "family": "dipole layers between amorphous silica and largely crystalline hafnia", "design": {"dopant": "Ta", "codopant": "Li", "share": 75}, "added_cations_1e14_per_cm2": {"Li": 5.44, "Ta": 1.81}, "method": "Learned potentials made this structure. NEP89 quenched the two films, and PET-MAD relaxed them, and then, with every mass set to 25 u, melted the middle of the stack at 5000 K, held it at 3200 K for 4.5 ps, cooled it to 1400 K in 9 ps and then to 100 K, and relaxed it. r²SCAN at 500 eV (PAW, Γ point, dipole correction) then relaxed it for up to 12 steps, towards 0.12 eV/Å. Atoms tagged 0 stayed where the potentials put them, and those tagged 2 moved as one body. The undoped stacks' and crystalline oxides' values were calculated beforehand in the DFT code, with the same PAW files. A threshold shift is the vacuum step of a blank, which is the same stack with a layer of HfO₂, less this stack's.", "check_against_measurements": "This method missed its check: for six elements, differences between mean shifts were 0.32 V off, where 0.25 was allowed and predicting no change gives 0.44. That supports a large change's direction, and not its size. The other quantities are unchecked. No measured shift was compared for Li.", "limits": "There is no silicon channel, gate metal or fixed charge, and the layer was put at the interface by hand. The potentials have no explicit long-range electrostatics. PET-MAD's energies favour large dipoles more than r²SCAN's do, so it probably exaggerates differences between layers. The slab's free faces can set its gap. The melt's height is fixed by an assumed volume for each oxide, which the added thickness mostly repeats.", "note": "This is one small glass. Its step scatters from glass to glass by 0.6 to 1.2 V, depending on the layer, so only the mean of many is a prediction. A state's shares are as the DFT code divides it among the atoms, and another division would give other shares.", "zero_of_the_shifts": "The blank only adds HfO₂ to HfO₂, which should shift nothing, yet its vacuum step lies 0.26 ± 0.05 V from that of the stack with no layer, for an unknown cause. So the zero of these shifts is unsure by about that much, and those from the blank were mostly more negative than the measured ones.", "threshold_shift_of_all_cells_V": {"mean": -0.899, "standard_error": 0.077, "cells": 127, "mean_from_the_stack_with_no_layer": -0.644}, "r2SCAN": {"vacuum_step_hafnia_less_silica_eV": -1.226, "slab_gap_eV": 3.79, "highest_filled_state_shares": {"Si": 0.0, "O": 0.94, "Hf": 0.04, "Li": 0.01, "Ta": 0.0}, "lowest_empty_state_shares": {"Si": 0.0, "O": 0.37, "Hf": 0.2, "Li": 0.01, "Ta": 0.42}, "threshold_shift_V": -0.557, "largest_force_left_eV_per_angstrom": 0.103, "dopants": {"Li": {"effective_coordination_number": 3.38, "oxygen_bond_angstrom": 1.993, "share_of_its_oxygens_on_Si": 0.35, "share_of_its_oxygens_on_Hf": 0.76}, "Ta": {"effective_coordination_number": 4.89, "oxygen_bond_angstrom": 1.939, "share_of_its_oxygens_on_Si": 0.09, "share_of_its_oxygens_on_Hf": 0.91}}, "Si_O_Si_bridges": 45, "oxygens_on_one_Si": 6, "O_O_bonds": 0}, "structure_from_the_learned_potentials": {"cell_angstrom": [10.5, 10.5, 28.0], "elements": "Si Si Si O O Si O Si O O O O O Si O Si O Si O O O Si O O Si O O O O O Si Si Si O Si Si O Si O O O O Si O Si O O O O O Si Si O O O Si Si O O O Si O O Si O O O O O O O O O O Hf O Hf Hf Hf O O Hf O O O O O O Hf Hf O Hf Hf O O Hf Hf O O Hf Hf Hf O O O Hf O Hf O Hf Hf O O O O O Hf O O Hf O O O O O O O O O O Hf O O O O O Hf O O Hf O O O Hf Li O Li O Li Li O Li Ta O O O Li O O Ta", "tags": "0111111110000101010111011111001000110011111001111100000000010000100101112111222211211221122121221212212121112212111211221111212112112221212222211111111111111111", "positions_angstrom": [[6.223, 4.49, 6.503], [7.586, 3.297, 9.048], [0.171, 1.093, 12.408], [1.608, 0.839, 11.716], [7.554, 7.668, 10.909], [1.546, 5.468, 10.76], [1.032, 4.629, 9.502], [0.134, 7.287, 12.585], [0.473, 5.819, 11.915], [4.187, 0.811, 5.853], [7.568, 8.087, 5.954], [6.368, 3.982, 8.031], [7.666, 4.291, 5.755], [6.269, 4.732, 11.163], [9.73, 7.758, 7.436], [3.277, 0.911, 11.732], [4.166, 2.169, 8.047], [8.335, 0.9, 11.99], [9.373, 4.705, 7.69], [0.326, 8.313, 11.311], [3.053, 4.069, 17.292], [3.985, 8.721, 11.761], [4.89, 8.663, 6.308], [1.019, 7.538, 13.891], [7.644, 6.983, 12.403], [5.791, 5.917, 10.131], [3.762, 7.585, 12.858], [9.556, 1.975, 11.588], [3.679, 10.112, 8.146], [10.27, 10.38, 7.163], [7.602, 0.346, 9.074], [9.988, 9.17, 8.177], [6.169, 7.696, 6.763], [6.127, 0.39, 8.328], [6.236, 7.487, 9.958], [3.561, 3.875, 12.566], [9.416, 6.224, 5.406], [9.2, 7.764, 5.901], [9.067, 3.713, 9.676], [2.646, 4.52, 11.418], [3.201, 4.47, 14.021], [9.086, 7.254, 13.051], [1.494, 8.345, 10.179], [8.571, 9.499, 8.854], [10.389, 3.931, 8.702], [5.163, 8.464, 10.676], [8.061, 1.809, 8.525], [0.325, 1.717, 13.911], [2.054, 6.824, 10.031], [7.499, 0.405, 10.698], [9.216, 4.729, 6.06], [3.746, 9.859, 6.526], [6.428, 7.874, 8.387], [5.076, 3.48, 5.898], [2.205, 9.547, 5.986], [0.645, 10.102, 5.83], [0.906, 2.618, 6.161], [0.977, 9.071, 8.797], [0.717, 1.18, 5.358], [5.046, 4.419, 12.168], [3.995, 2.358, 6.427], [5.842, 6.102, 6.465], [2.51, 2.918, 6.035], [4.596, 0.791, 8.809], [4.125, 0.994, 10.339], [0.59, 2.769, 7.78], [10.373, 3.712, 5.484], [2.747, 9.133, 10.764], [10.183, 8.895, 5.135], [7.414, 5.385, 12.105], [3.543, 2.282, 12.521], [6.695, 3.368, 10.425], [9.806, 4.679, 21.043], [3.026, 8.842, 17.889], [6.798, 1.748, 15.008], [6.263, 1.004, 17.055], [1.057, 0.544, 21.336], [6.306, 8.453, 22.433], [2.802, 3.206, 22.435], [6.306, 9.926, 21.044], [4.506, 3.304, 19.308], [7.839, 10.111, 17.684], [6.306, 1.954, 20.85], [5.925, 3.875, 17.252], [6.01, 9.078, 18.176], [4.554, 1.91, 22.808], [1.056, 1.914, 22.808], [4.63, 0.771, 19.151], [6.116, 2.356, 18.77], [9.806, 3.208, 22.435], [2.807, 9.929, 21.049], [6.438, 7.203, 18.739], [6.303, 3.205, 22.435], [10.414, 2.501, 16.593], [1.056, 7.162, 22.809], [9.809, 8.457, 22.437], [1.339, 9.94, 17.652], [2.806, 1.957, 20.85], [6.885, 6.623, 16.811], [4.556, 0.543, 21.335], [4.554, 5.791, 21.328], [5.69, 7.258, 15.323], [6.309, 7.203, 20.846], [4.565, 6.479, 19.045], [8.052, 1.91, 22.806], [2.748, 6.026, 17.69], [4.98, 2.413, 15.016], [4.497, 10.183, 17.269], [8.057, 7.16, 22.802], [1.055, 5.796, 21.332], [7.76, 4.574, 16.882], [1.052, 4.357, 22.862], [4.984, 9.153, 15.634], [7.968, 3.248, 15.425], [9.502, 5.721, 17.158], [4.554, 4.351, 22.856], [9.92, 2.11, 18.709], [1.027, 6.109, 19.148], [9.812, 1.959, 20.852], [2.807, 8.455, 22.435], [1.47, 5.963, 16.28], [5.811, 5.298, 14.756], [1.146, 0.699, 19.237], [8.391, 8.354, 18.536], [8.054, 4.352, 22.858], [8.198, 3.228, 18.358], [9.808, 9.929, 21.048], [8.308, 0.287, 15.613], [2.855, 0.958, 17.221], [6.305, 4.676, 21.043], [2.832, 2.398, 18.751], [0.923, 10.198, 15.668], [4.557, 7.158, 22.802], [2.805, 7.206, 20.848], [9.817, 7.208, 20.849], [8.023, 5.941, 19.221], [8.055, 5.791, 21.331], [7.917, 0.816, 19.219], [2.803, 4.679, 21.047], [8.056, 0.541, 21.335], [4.558, 9.6, 22.86], [8.055, 9.601, 22.861], [1.058, 9.605, 22.865], [4.471, 4.202, 15.687], [4.954, 6.128, 13.033], [3.959, 10.179, 12.575], [2.094, 5.995, 14.49], [6.527, 7.502, 13.454], [2.56, 8.612, 13.995], [0.29, 7.238, 15.705], [0.292, 8.188, 17.633], [3.552, 8.234, 19.54], [10.115, 1.02, 15.536], [9.816, 0.295, 17.59], [7.303, 1.348, 13.133], [0.994, 3.272, 18.835], [0.736, 4.256, 16.87], [9.529, 10.378, 12.618], [4.053, 6.413, 16.186], [9.819, 6.884, 18.608]]}, "structure_after_r2SCAN": {"cell_angstrom": [10.5, 10.5, 28.0], "elements": "Si Si Si O O Si O Si O O O O O Si O Si O Si O O O Si O O Si O O O O O Si Si Si O Si Si O Si O O O O Si O Si O O O O O Si Si O O O Si Si O O O Si O O Si O O O O O O O O O O Hf O Hf Hf Hf O O Hf O O O O O O Hf Hf O Hf Hf O O Hf Hf O O Hf Hf Hf O O O Hf O Hf O Hf Hf O O O O O Hf O O Hf O O O O O O O O O O Hf O O O O O Hf O O Hf O O O Hf Li O Li O Li Li O Li Ta O O O Li O O Ta", "tags": "0111111110000101010111011111001000110011111001111100000000010000100101112111222211211221122121221212212121112212111211221111212112112221212222211111111111111111", "positions_angstrom": [[6.223, 4.49, 6.503], [7.585, 3.283, 9.016], [0.332, 1.16, 12.206], [1.766, 0.89, 11.524], [7.759, 7.647, 10.756], [1.665, 5.431, 10.772], [1.012, 4.484, 9.655], [0.312, 7.343, 12.597], [0.733, 5.854, 12.026], [4.187, 0.811, 5.853], [7.568, 8.087, 5.954], [6.368, 3.982, 8.031], [7.666, 4.291, 5.755], [6.425, 4.746, 11.139], [9.73, 7.758, 7.436], [3.399, 0.997, 11.73], [4.166, 2.169, 8.047], [8.509, 0.945, 11.875], [9.373, 4.705, 7.69], [0.455, 8.303, 11.279], [3.69, 4.403, 17.223], [4.064, 8.718, 11.738], [4.89, 8.663, 6.308], [1.164, 7.76, 13.875], [7.853, 6.987, 12.253], [5.878, 5.943, 10.157], [3.822, 7.616, 12.867], [9.708, 2.003, 11.375], [3.679, 10.112, 8.146], [10.27, 10.38, 7.163], [7.612, 0.356, 9.047], [9.988, 9.17, 8.177], [6.169, 7.696, 6.763], [6.127, 0.39, 8.328], [6.341, 7.503, 9.958], [3.779, 3.958, 12.597], [9.416, 6.224, 5.406], [9.2, 7.764, 5.901], [9.043, 3.724, 9.647], [2.875, 4.589, 11.413], [3.588, 4.634, 14.055], [9.246, 7.252, 12.999], [1.574, 8.294, 10.11], [8.571, 9.499, 8.854], [10.389, 3.931, 8.702], [5.335, 8.503, 10.747], [8.068, 1.809, 8.466], [0.577, 1.862, 13.658], [2.038, 6.746, 9.893], [7.558, 0.445, 10.672], [9.216, 4.729, 6.06], [3.746, 9.859, 6.526], [6.428, 7.874, 8.387], [5.076, 3.48, 5.898], [2.205, 9.547, 5.986], [0.645, 10.102, 5.83], [0.906, 2.618, 6.161], [0.977, 9.071, 8.797], [0.717, 1.18, 5.358], [5.279, 4.453, 12.226], [3.995, 2.358, 6.427], [5.842, 6.102, 6.465], [2.51, 2.918, 6.035], [4.596, 0.791, 8.809], [4.255, 1.025, 10.358], [0.59, 2.769, 7.78], [10.373, 3.712, 5.484], [2.887, 9.016, 10.646], [10.183, 8.895, 5.135], [7.656, 5.381, 11.98], [3.653, 2.35, 12.566], [6.711, 3.347, 10.398], [10.515, 5.025, 20.911], [3.703, 9.104, 17.733], [7.366, 1.999, 14.95], [6.927, 1.309, 16.974], [1.766, 0.89, 21.204], [7.015, 8.799, 22.301], [3.511, 3.552, 22.303], [7.015, 10.272, 20.912], [5.21, 3.614, 19.18], [8.505, 10.41, 17.575], [7.014, 2.3, 20.718], [6.605, 4.166, 17.124], [6.68, 9.399, 18.166], [5.263, 2.255, 22.676], [1.765, 2.26, 22.676], [5.311, 1.095, 19.028], [6.826, 2.686, 18.646], [10.514, 3.554, 22.303], [3.516, 10.275, 20.918], [7.13, 7.505, 18.608], [7.012, 3.551, 22.303], [11.139, 2.806, 16.431], [1.765, 7.508, 22.677], [10.518, 8.803, 22.305], [2.029, 10.259, 17.491], [3.515, 2.303, 20.718], [7.547, 6.913, 16.678], [5.264, 0.888, 21.203], [5.262, 6.137, 21.196], [6.308, 7.511, 15.212], [7.018, 7.549, 20.714], [5.263, 6.789, 18.914], [8.76, 2.256, 22.674], [3.393, 6.412, 17.571], [5.535, 2.649, 14.994], [5.199, 10.47, 17.183], [8.766, 7.506, 22.67], [1.764, 6.142, 21.2], [8.413, 4.862, 16.667], [1.761, 4.702, 22.73], [5.884, 9.471, 15.593], [8.613, 3.472, 15.262], [10.131, 6.093, 16.974], [5.263, 4.697, 22.724], [10.616, 2.437, 18.568], [1.712, 6.431, 19.014], [10.521, 2.305, 20.72], [3.515, 8.801, 22.303], [2.154, 6.291, 16.156], [6.457, 5.487, 14.708], [1.842, 0.996, 19.094], [9.074, 8.655, 18.375], [8.763, 4.698, 22.726], [8.906, 3.559, 18.174], [10.517, 10.275, 20.916], [8.93, 0.562, 15.527], [3.556, 1.24, 17.097], [7.014, 5.022, 20.911], [3.536, 2.704, 18.632], [1.598, 10.531, 15.492], [5.266, 7.504, 22.67], [3.513, 7.552, 20.716], [10.525, 7.554, 20.717], [8.731, 6.268, 19.105], [8.763, 6.137, 21.199], [8.624, 1.144, 19.089], [3.511, 5.025, 20.915], [8.764, 0.887, 21.203], [5.267, 9.945, 22.728], [8.763, 9.947, 22.729], [1.767, 9.951, 22.733], [5.068, 4.45, 15.605], [5.169, 6.255, 13.051], [3.937, 10.184, 12.554], [2.666, 6.422, 14.26], [6.687, 7.589, 13.201], [2.561, 9.04, 13.92], [0.736, 7.317, 15.688], [0.978, 8.51, 17.521], [4.287, 8.562, 19.407], [10.724, 1.314, 15.432], [10.498, 0.608, 17.453], [7.592, 1.461, 13.075], [1.69, 3.568, 18.726], [1.658, 4.446, 16.657], [9.729, 10.433, 12.453], [4.7, 6.747, 16.047], [10.494, 7.193, 18.467]]}, "run_times": ["melt and quench of 2 cells with the learned potential PET-MAD, 64 runs (160 atoms): 2,686 to 5,239 s each on 4 vCPUs (AMD EPYC, Intel Xeon).", "r²SCAN relaxation, 127 runs (160 atoms): 99 to 911 s each on 16 vCPUs (AMD EPYC, Intel Xeon).", "HSE06 single point, 3 runs (160 atoms): 622 to 738 s each on 16 vCPUs (Intel Xeon)."]}